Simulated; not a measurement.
{"formula": "CoBPO4(OH)2", "space_group": "P3_121", "property": "infrared spectrum", "method": {"name": "r²SCAN+U (U = 2.3 eV on Co), from the harmonic vibrations at Γ and the Born charges, with those charges from Berry phases, and with the electronic permittivity in HSE06", "program": "dft", "known_error": "In our tests of r²SCAN on 200 measured infrared and Raman lines of 41 crystals, half of the frequencies were within 1.6% and nine in ten within 7%, soft ones worst, but no intensity was compared with a measurement; none of those tests was on a magnet."}, "notes": ["In our tests HSE06's electronic permittivity was 5% below the measured one in MnO, and 7 to 25% below PBEsol+U's in four oxides.", "By symmetry, the optical modes are 32A1, seen in Raman spectra alone; 33A2, seen in infrared spectra alone; and 65E, seen in both Raman and infrared spectra.", "Only a few kinds of bond are examined in naming a mode's motion, so it may also stretch others.", "The lines are at their harmonic, transverse frequencies. Stability away from Γ wasn't calculated. Intensities are areas, averaged over directions and for a mole of the formula as it's written. A relative one has the largest as 100, and is null where symmetry forbids the line. Brackets give the direction of the field that is absorbed. Only the main shares of the kinetic energy are given.", "Harmonic stretches of bonds to H lie several per cent above the real ones.", "The remaining notes are on the crystal's structure and ground state.", "In our tests on oxides, the gap in r²SCAN with a U missed measured ones by 0.5 eV on average, and was about as often too wide as too narrow.", "r²SCAN+U can choose the wrong magnetic order, or give one to a crystal that really has none."], "caution": "The crystal's structure or ground state is in some doubt; see the notes after the results.", "values": {"infrared_active_lines": 98, "strongest_line_cm-1": 3540, "its_intensity_km_per_mol": 984, "total_intensity_km_per_mol": 8984, "highest_polar_longitudinal_frequency_cm-1": 3719, "lines": [{"frequency_cm-1": 72, "symmetry": "A1", "relative_intensity": null, "raman_active": true, "kinetic_energy": "O 52%, Co 27%"}, {"frequency_cm-1": 84, "symmetry": "E (⊥ c)", "relative_intensity": 0, "raman_active": true, "kinetic_energy": "O 55%, Co 25%"}, {"frequency_cm-1": 92, "symmetry": "A2 (∥ c)", "relative_intensity": 0, "raman_active": false, "kinetic_energy": "O 55%, Co 25%"}, {"frequency_cm-1": 113, "symmetry": "E (⊥ c)", "relative_intensity": 0, "raman_active": true, "kinetic_energy": "O 67%, Co 18%"}, {"frequency_cm-1": 129, "symmetry": "A2 (∥ c)", "relative_intensity": 0, "raman_active": false, "kinetic_energy": "Co 66%, O 30%"}, {"frequency_cm-1": 129, "symmetry": "E (⊥ c)", "relative_intensity": 0, "raman_active": true, "kinetic_energy": "O 50%, Co 41%"}, {"frequency_cm-1": 134, "symmetry": "A2 (∥ c)", "relative_intensity": 0, "raman_active": false, "kinetic_energy": "O 78%, Co 17%"}, {"frequency_cm-1": 143, "symmetry": "A1", "relative_intensity": null, "raman_active": true, "kinetic_energy": "O 80%"}, {"frequency_cm-1": 145, "symmetry": "E (⊥ c)", "relative_intensity": 0, "raman_active": true, "kinetic_energy": "O 58%, Co 31%"}, {"frequency_cm-1": 150, "symmetry": "E (⊥ c)", "relative_intensity": 0, "raman_active": true, "kinetic_energy": "O 70%"}, {"frequency_cm-1": 155, "symmetry": "A2 (∥ c)", "relative_intensity": 0, "raman_active": false, "kinetic_energy": "O 69%, Co 15%"}, {"frequency_cm-1": 158, "symmetry": "E (⊥ c)", "relative_intensity": 0, "raman_active": true, "kinetic_energy": "O 61%, Co 24%"}, {"frequency_cm-1": 164, "symmetry": "E (⊥ c)", "relative_intensity": 0, "raman_active": true, "kinetic_energy": "O 49%, Co 39%"}, {"frequency_cm-1": 169, "symmetry": "A1", "relative_intensity": null, "raman_active": true, "kinetic_energy": "O 62%, Co 20%"}, {"frequency_cm-1": 178, "symmetry": "E (⊥ c)", "relative_intensity": 2, "raman_active": true, "kinetic_energy": "Co 59%, O 34%"}, {"frequency_cm-1": 180, "symmetry": "A2 (∥ c)", "relative_intensity": 2, "raman_active": false, "kinetic_energy": "Co 47%, O 45%"}, {"frequency_cm-1": 182, "symmetry": "E (⊥ c)", "relative_intensity": 0, "raman_active": true, "kinetic_energy": "Co 53%, O 43%"}, {"frequency_cm-1": 188, "symmetry": "A1", "relative_intensity": null, "raman_active": true, "kinetic_energy": "Co 54%, O 40%"}, {"frequency_cm-1": 193, "symmetry": "E (⊥ c)", "relative_intensity": 0, "raman_active": true, "kinetic_energy": "O 73%"}, {"frequency_cm-1": 200, "symmetry": "E (⊥ c)", "relative_intensity": 8, "raman_active": true, "kinetic_energy": "O 54%, Co 34%"}, {"frequency_cm-1": 202, "symmetry": "A1", "relative_intensity": null, "raman_active": true, "kinetic_energy": "O 51%, Co 33%"}, {"frequency_cm-1": 206, "symmetry": "A2 (∥ c)", "relative_intensity": 1, "raman_active": false, "kinetic_energy": "O 45%, Co 45%"}, {"frequency_cm-1": 212, "symmetry": "A2 (∥ c)", "relative_intensity": 4, "raman_active": false, "kinetic_energy": "O 54%, Co 31%"}, {"frequency_cm-1": 213, "symmetry": "A1", "relative_intensity": null, "raman_active": true, "kinetic_energy": "O 53%, Co 34%"}, {"frequency_cm-1": 221, "symmetry": "E (⊥ c)", "relative_intensity": 0, "raman_active": true, "kinetic_energy": "O 58%, Co 28%"}, {"frequency_cm-1": 225, "symmetry": "A2 (∥ c)", "relative_intensity": 0, "raman_active": false, "kinetic_energy": "O 47%, Co 46%"}, {"frequency_cm-1": 225, "symmetry": "E (⊥ c)", "relative_intensity": 0, "raman_active": true, "kinetic_energy": "Co 56%, O 35%"}, {"frequency_cm-1": 235, "symmetry": "E (⊥ c)", "relative_intensity": 10, "raman_active": true, "kinetic_energy": "O 55%, Co 38%"}, {"frequency_cm-1": 244, "symmetry": "A1", "relative_intensity": null, "raman_active": true, "kinetic_energy": "O 79%"}, {"frequency_cm-1": 253, "symmetry": "E (⊥ c)", "relative_intensity": 0, "raman_active": true, "kinetic_energy": "O 86%"}, {"frequency_cm-1": 254, "symmetry": "A1", "relative_intensity": null, "raman_active": true, "kinetic_energy": "O 71%, P 16%"}, {"frequency_cm-1": 264, "symmetry": "E (⊥ c)", "relative_intensity": 0, "raman_active": true, "kinetic_energy": "O 76%, P 17%"}, {"frequency_cm-1": 267, "symmetry": "A2 (∥ c)", "relative_intensity": 0, "raman_active": false, "kinetic_energy": "O 77%, Co 15%"}, {"frequency_cm-1": 282, "symmetry": "E (⊥ c)", "relative_intensity": 4, "raman_active": true, "kinetic_energy": "O 78%"}, {"frequency_cm-1": 291, "symmetry": "E (⊥ c)", "relative_intensity": 0, "raman_active": true, "kinetic_energy": "O 78%"}, {"frequency_cm-1": 299, "symmetry": "A1", "relative_intensity": null, "raman_active": true, "kinetic_energy": "O 87%"}, {"frequency_cm-1": 300, "symmetry": "A2 (∥ c)", "relative_intensity": 10, "raman_active": false, "kinetic_energy": "O 64%, Co 27%"}, {"frequency_cm-1": 304, "symmetry": "E (⊥ c)", "relative_intensity": 0, "raman_active": true, "kinetic_energy": "O 65%"}, {"frequency_cm-1": 312, "symmetry": "A2 (∥ c)", "relative_intensity": 5, "raman_active": false, "kinetic_energy": "O 61%, Co 17%"}, {"frequency_cm-1": 327, "symmetry": "E (⊥ c)", "relative_intensity": 0, "raman_active": true, "kinetic_energy": "O 63%, H 15%"}, {"frequency_cm-1": 339, "symmetry": "A1", "relative_intensity": null, "raman_active": true, "kinetic_energy": "O 78%"}, {"frequency_cm-1": 348, "symmetry": "E (⊥ c)", "relative_intensity": 0, "raman_active": true, "kinetic_energy": "O 78%"}, {"frequency_cm-1": 352, "symmetry": "A2 (∥ c)", "relative_intensity": 1, "raman_active": false, "kinetic_energy": "O 84%"}, {"frequency_cm-1": 355, "symmetry": "E (⊥ c)", "relative_intensity": 0, "raman_active": true, "kinetic_energy": "O 77%"}, {"frequency_cm-1": 364, "symmetry": "E (⊥ c)", "relative_intensity": 2, "raman_active": true, "kinetic_energy": "O 74%"}, {"frequency_cm-1": 373, "symmetry": "A1", "relative_intensity": null, "raman_active": true, "kinetic_energy": "O 65%, H 22%", "motion": "shifts OH groups"}, {"frequency_cm-1": 385, "symmetry": "E (⊥ c)", "relative_intensity": 1, "raman_active": true, "kinetic_energy": "O 79%"}, {"frequency_cm-1": 392, "symmetry": "A2 (∥ c)", "relative_intensity": 2, "raman_active": false, "kinetic_energy": "O 76%, H 17%"}, {"frequency_cm-1": 400, "symmetry": "A1", "relative_intensity": null, "raman_active": true, "kinetic_energy": "O 86%"}, {"frequency_cm-1": 410, "symmetry": "E (⊥ c)", "relative_intensity": 1, "raman_active": true, "kinetic_energy": "O 79%"}, {"frequency_cm-1": 415, "symmetry": "E (⊥ c)", "relative_intensity": 0, "raman_active": true, "kinetic_energy": "O 78%"}, {"frequency_cm-1": 430, "symmetry": "A1", "relative_intensity": null, "raman_active": true, "kinetic_energy": "O 86%"}, {"frequency_cm-1": 434, "symmetry": "E (⊥ c)", "relative_intensity": 19, "raman_active": true, "kinetic_energy": "H 54%, O 39%", "motion": "turns OH groups"}, {"frequency_cm-1": 438, "symmetry": "A2 (∥ c)", "relative_intensity": 13, "raman_active": false, "kinetic_energy": "O 50%, H 39%"}, {"frequency_cm-1": 454, "symmetry": "A1", "relative_intensity": null, "raman_active": true, "kinetic_energy": "H 48%, O 45%"}, {"frequency_cm-1": 459, "symmetry": "A2 (∥ c)", "relative_intensity": 0, "raman_active": false, "kinetic_energy": "O 82%"}, {"frequency_cm-1": 460, "symmetry": "E (⊥ c)", "relative_intensity": 1, "raman_active": true, "kinetic_energy": "O 85%"}, {"frequency_cm-1": 476, "symmetry": "E (⊥ c)", "relative_intensity": 16, "raman_active": true, "kinetic_energy": "O 48%, H 43%"}, {"frequency_cm-1": 491, "symmetry": "A2 (∥ c)", "relative_intensity": 0, "raman_active": false, "kinetic_energy": "O 68%, H 15%"}, {"frequency_cm-1": 495, "symmetry": "E (⊥ c)", "relative_intensity": 1, "raman_active": true, "kinetic_energy": "O 76%"}, {"frequency_cm-1": 503, "symmetry": "E (⊥ c)", "relative_intensity": 7, "raman_active": true, "kinetic_energy": "H 48%, O 42%"}, {"frequency_cm-1": 504, "symmetry": "A1", "relative_intensity": null, "raman_active": true, "kinetic_energy": "O 69%, H 28%"}, {"frequency_cm-1": 520, "symmetry": "E (⊥ c)", "relative_intensity": 4, "raman_active": true, "kinetic_energy": "O 71%, P 16%"}, {"frequency_cm-1": 523, "symmetry": "A1", "relative_intensity": null, "raman_active": true, "kinetic_energy": "O 61%, P 22%"}, {"frequency_cm-1": 528, "symmetry": "A2 (∥ c)", "relative_intensity": 0, "raman_active": false, "kinetic_energy": "O 55%, H 36%"}, {"frequency_cm-1": 533, "symmetry": "E (⊥ c)", "relative_intensity": 18, "raman_active": true, "kinetic_energy": "O 64%, H 15%"}, {"frequency_cm-1": 541, "symmetry": "A2 (∥ c)", "relative_intensity": 5, "raman_active": false, "kinetic_energy": "O 55%, P 23%, H 19%"}, {"frequency_cm-1": 544, "symmetry": "E (⊥ c)", "relative_intensity": 5, "raman_active": true, "kinetic_energy": "O 60%, P 19%, H 16%"}, {"frequency_cm-1": 549, "symmetry": "E (⊥ c)", "relative_intensity": 0, "raman_active": true, "kinetic_energy": "O 69%, H 18%"}, {"frequency_cm-1": 559, "symmetry": "A1", "relative_intensity": null, "raman_active": true, "kinetic_energy": "O 63%, H 21%"}, {"frequency_cm-1": 565, "symmetry": "A2 (∥ c)", "relative_intensity": 0, "raman_active": false, "kinetic_energy": "O 60%, H 27%"}, {"frequency_cm-1": 570, "symmetry": "E (⊥ c)", "relative_intensity": 2, "raman_active": true, "kinetic_energy": "O 53%, H 34%"}, {"frequency_cm-1": 579, "symmetry": "A1", "relative_intensity": null, "raman_active": true, "kinetic_energy": "O 62%, H 21%"}, {"frequency_cm-1": 583, "symmetry": "E (⊥ c)", "relative_intensity": 13, "raman_active": true, "kinetic_energy": "H 55%, O 39%"}, {"frequency_cm-1": 594, "symmetry": "E (⊥ c)", "relative_intensity": 9, "raman_active": true, "kinetic_energy": "O 64%, P 19%"}, {"frequency_cm-1": 605, "symmetry": "A2 (∥ c)", "relative_intensity": 5, "raman_active": false, "kinetic_energy": "O 62%, H 19%"}, {"frequency_cm-1": 610, "symmetry": "E (⊥ c)", "relative_intensity": 3, "raman_active": true, "kinetic_energy": "O 75%"}, {"frequency_cm-1": 610, "symmetry": "A1", "relative_intensity": null, "raman_active": true, "kinetic_energy": "O 71%, H 16%"}, {"frequency_cm-1": 627, "symmetry": "E (⊥ c)", "relative_intensity": 0, "raman_active": true, "kinetic_energy": "O 79%"}, {"frequency_cm-1": 631, "symmetry": "A1", "relative_intensity": null, "raman_active": true, "kinetic_energy": "O 74%, H 15%"}, {"frequency_cm-1": 641, "symmetry": "A2 (∥ c)", "relative_intensity": 3, "raman_active": false, "kinetic_energy": "O 82%"}, {"frequency_cm-1": 643, "symmetry": "E (⊥ c)", "relative_intensity": 11, "raman_active": true, "kinetic_energy": "O 75%"}, {"frequency_cm-1": 696, "symmetry": "A1", "relative_intensity": null, "raman_active": true, "kinetic_energy": "O 74%, P 16%"}, {"frequency_cm-1": 698, "symmetry": "E (⊥ c)", "relative_intensity": 0, "raman_active": true, "kinetic_energy": "O 76%"}, {"frequency_cm-1": 717, "symmetry": "A2 (∥ c)", "relative_intensity": 8, "raman_active": false, "kinetic_energy": "O 67%, P 19%"}, {"frequency_cm-1": 723, "symmetry": "E (⊥ c)", "relative_intensity": 0, "raman_active": true, "kinetic_energy": "O 74%, P 19%"}, {"frequency_cm-1": 797, "symmetry": "A2 (∥ c)", "relative_intensity": 29, "raman_active": false, "kinetic_energy": "B 58%, O 31%", "motion": "stretches B–O"}, {"frequency_cm-1": 812, "symmetry": "E (⊥ c)", "relative_intensity": 10, "raman_active": true, "kinetic_energy": "B 53%, O 38%"}, {"frequency_cm-1": 832, "symmetry": "A1", "relative_intensity": null, "raman_active": true, "kinetic_energy": "B 61%, O 28%", "motion": "stretches B–O"}, {"frequency_cm-1": 842, "symmetry": "E (⊥ c)", "relative_intensity": 23, "raman_active": true, "kinetic_energy": "B 59%, O 33%", "motion": "stretches B–O"}, {"frequency_cm-1": 926, "symmetry": "A1", "relative_intensity": null, "raman_active": true, "kinetic_energy": "O 47%, B 41%", "motion": "stretches B–O"}, {"frequency_cm-1": 931, "symmetry": "E (⊥ c)", "relative_intensity": 31, "raman_active": true, "kinetic_energy": "B 48%, O 41%", "motion": "stretches B–O"}, {"frequency_cm-1": 931, "symmetry": "A2 (∥ c)", "relative_intensity": 1, "raman_active": false, "kinetic_energy": "B 55%, O 36%", "motion": "stretches B–O"}, {"frequency_cm-1": 934, "symmetry": "E (⊥ c)", "relative_intensity": 37, "raman_active": true, "kinetic_energy": "B 49%, O 40%", "motion": "stretches B–O"}, {"frequency_cm-1": 982, "symmetry": "A1", "relative_intensity": null, "raman_active": true, "kinetic_energy": "O 63%, P 29%", "motion": "stretches P–O"}, {"frequency_cm-1": 987, "symmetry": "E (⊥ c)", "relative_intensity": 48, "raman_active": true, "kinetic_energy": "O 61%, P 28%", "motion": "stretches P–O"}, {"frequency_cm-1": 1018, "symmetry": "E (⊥ c)", "relative_intensity": 21, "raman_active": true, "kinetic_energy": "O 66%, P 19%", "motion": "stretches P–O"}, {"frequency_cm-1": 1019, "symmetry": "A2 (∥ c)", "relative_intensity": 14, "raman_active": false, "kinetic_energy": "O 69%, P 20%", "motion": "stretches P–O"}, {"frequency_cm-1": 1032, "symmetry": "E (⊥ c)", "relative_intensity": 60, "raman_active": true, "kinetic_energy": "O 47%, B 30%", "motion": "stretches B–O and P–O"}, {"frequency_cm-1": 1040, "symmetry": "A1", "relative_intensity": null, "raman_active": true, "kinetic_energy": "O 61%, B 26%", "motion": "stretches B–O"}, {"frequency_cm-1": 1042, "symmetry": "A2 (∥ c)", "relative_intensity": 37, "raman_active": false, "kinetic_energy": "O 47%, B 40%", "motion": "stretches B–O"}, {"frequency_cm-1": 1049, "symmetry": "E (⊥ c)", "relative_intensity": 46, "raman_active": true, "kinetic_energy": "O 56%, B 19%"}, {"frequency_cm-1": 1056, "symmetry": "E (⊥ c)", "relative_intensity": 10, "raman_active": true, "kinetic_energy": "O 42%, B 40%", "motion": "stretches B–O"}, {"frequency_cm-1": 1064, "symmetry": "E (⊥ c)", "relative_intensity": 5, "raman_active": true, "kinetic_energy": "O 68%, B 20%", "motion": "stretches B–O and P–O"}, {"frequency_cm-1": 1065, "symmetry": "A2 (∥ c)", "relative_intensity": 8, "raman_active": false, "kinetic_energy": "O 45%, B 31%, H 16%"}, {"frequency_cm-1": 1074, "symmetry": "A1", "relative_intensity": null, "raman_active": true, "kinetic_energy": "O 47%, B 44%", "motion": "stretches B–O"}, {"frequency_cm-1": 1078, "symmetry": "E (⊥ c)", "relative_intensity": 3, "raman_active": true, "kinetic_energy": "O 61%, P 30%", "motion": "stretches P–O"}, {"frequency_cm-1": 1084, "symmetry": "A2 (∥ c)", "relative_intensity": 68, "raman_active": false, "kinetic_energy": "O 55%, P 43%", "motion": "stretches P–O"}, {"frequency_cm-1": 1087, "symmetry": "A1", "relative_intensity": null, "raman_active": true, "kinetic_energy": "O 53%, P 38%", "motion": "stretches P–O"}, {"frequency_cm-1": 1098, "symmetry": "E (⊥ c)", "relative_intensity": 0, "raman_active": true, "kinetic_energy": "O 52%, P 25%, B 17%", "motion": "stretches P–O"}, {"frequency_cm-1": 1100, "symmetry": "A2 (∥ c)", "relative_intensity": 29, "raman_active": false, "kinetic_energy": "O 66%, P 26%", "motion": "stretches P–O"}, {"frequency_cm-1": 1126, "symmetry": "E (⊥ c)", "relative_intensity": 4, "raman_active": true, "kinetic_energy": "O 49%, P 32%", "motion": "stretches P–O"}, {"frequency_cm-1": 1126, "symmetry": "A1", "relative_intensity": null, "raman_active": true, "kinetic_energy": "O 55%, P 31%", "motion": "stretches P–O"}, {"frequency_cm-1": 1176, "symmetry": "E (⊥ c)", "relative_intensity": 27, "raman_active": true, "kinetic_energy": "H 38%, O 34%, P 17%"}, {"frequency_cm-1": 1184, "symmetry": "E (⊥ c)", "relative_intensity": 2, "raman_active": true, "kinetic_energy": "H 51%, O 24%, B 17%", "motion": "turns OH groups"}, {"frequency_cm-1": 1186, "symmetry": "A1", "relative_intensity": null, "raman_active": true, "kinetic_energy": "H 63%, O 19%", "motion": "turns OH groups"}, {"frequency_cm-1": 1202, "symmetry": "A2 (∥ c)", "relative_intensity": 0, "raman_active": false, "kinetic_energy": "H 62%, O 19%, B 16%", "motion": "turns OH groups"}, {"frequency_cm-1": 1215, "symmetry": "E (⊥ c)", "relative_intensity": 14, "raman_active": true, "kinetic_energy": "H 35%, O 34%, P 19%"}, {"frequency_cm-1": 1272, "symmetry": "A1", "relative_intensity": null, "raman_active": true, "kinetic_energy": "H 80%", "motion": "turns OH groups"}, {"frequency_cm-1": 1275, "symmetry": "A2 (∥ c)", "relative_intensity": 0, "raman_active": false, "kinetic_energy": "H 79%", "motion": "turns OH groups"}, {"frequency_cm-1": 1294, "symmetry": "E (⊥ c)", "relative_intensity": 17, "raman_active": true, "kinetic_energy": "H 74%", "motion": "turns OH groups"}, {"frequency_cm-1": 1304, "symmetry": "E (⊥ c)", "relative_intensity": 1, "raman_active": true, "kinetic_energy": "H 73%, B 16%", "motion": "turns OH groups"}, {"frequency_cm-1": 3540, "symmetry": "A2 (∥ c)", "relative_intensity": 100, "raman_active": false, "kinetic_energy": "H 94%", "motion": "stretches O–H"}, {"frequency_cm-1": 3543, "symmetry": "A1", "relative_intensity": null, "raman_active": true, "kinetic_energy": "H 94%", "motion": "stretches O–H"}, {"frequency_cm-1": 3551, "symmetry": "E (⊥ c)", "relative_intensity": 0, "raman_active": true, "kinetic_energy": "H 94%", "motion": "stretches O–H"}, {"frequency_cm-1": 3564, "symmetry": "E (⊥ c)", "relative_intensity": 3, "raman_active": true, "kinetic_energy": "H 94%", "motion": "stretches O–H"}, {"frequency_cm-1": 3707, "symmetry": "A1", "relative_intensity": null, "raman_active": true, "kinetic_energy": "H 94%", "motion": "stretches O–H"}, {"frequency_cm-1": 3707, "symmetry": "A2 (∥ c)", "relative_intensity": 28, "raman_active": false, "kinetic_energy": "H 94%", "motion": "stretches O–H"}, {"frequency_cm-1": 3709, "symmetry": "E (⊥ c)", "relative_intensity": 0, "raman_active": true, "kinetic_energy": "H 94%", "motion": "stretches O–H"}, {"frequency_cm-1": 3716, "symmetry": "E (⊥ c)", "relative_intensity": 27, "raman_active": true, "kinetic_energy": "H 94%", "motion": "stretches O–H"}]}, "structure": {"cell": {"a": 7.467, "c": 12.713}, "sites": [["Co", "3a", 0.1346, 0, "1/3"], ["Co", "3b", 0.2387, 0, "5/6"], ["H", "6c", 0.1073, 0.6437, 0.333], ["H", "6c", 0.27, 0.5669, 0.0776], ["B", "6c", 0.2586, 0.5675, 0.5421], ["P", "6c", 0.0691, 0.3202, 0.9046], ["O", "6c", 0.0247, 0.2158, 0.3302], ["O", "6c", 0.0765, 0.4732, 0.4716], ["O", "6c", 0.0901, 0.8823, 0.4865], ["O", "6c", 0.1682, 0.7554, 0.2826], ["O", "6c", 0.2142, 0.5514, 0.1483], ["O", "6c", 0.2468, 0.7295, 0.607]], "relaxed_in": "r²SCAN+U (U = 2.3 eV on Co)", "starting_structure": "a measured one from the Crystallography Open Database"}, "ground_state": {"method": "r²SCAN+U", "program": "dft", "energy_above_hull_meV_per_atom": 0, "magnetic_order": "ferromagnetic", "kind_of_order_is_decided_in_this_method": false}, "notes_on_the_results": {"notes": ["The Born charges, as means over directions and each element's atoms, are 2.30 for Co, 0.55 for H, 2.62 for B, 3.66 for P and −1.61 for O. A line's dipole needn't follow from the mean Born charges, since their principal values run from 0.31 to 1.09 for H and from −2.96 to −0.91 for O.", "The remaining notes are on the crystal's structure and ground state.", "The magnetic order is undecided, since the lowest states are too close to rank with confidence."]}, "run_times": {"this_property": ["r²SCAN+U finite-difference Γ-point phonons with their ground state (66 atoms, 18 k-points, spin-polarised): 28 min on 16 vCPUs (AMD EPYC).", "r²SCAN+U single point with Berry-phase polarisation, 67 runs (66 atoms, 18 k-points, spin-polarised): 19 s to 2.3 min each on 16 vCPUs, summing to 57 min.", "HSE06 single point (66 atoms, 9 k-points, spin-polarised): 5.4 min on 16 vCPUs (AMD EPYC).", "HSE06 DFPT permittivity and Born charges with their ground state (66 atoms, 9 k-points, further k-points of its own for the field's response, spin-polarised): 15 min on 32 vCPUs (Intel Xeon).", "Together these used 32 vCPU-hours."]}}